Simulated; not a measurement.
{"title": "Cl* + H* → HCl(g), at the two atoms of one dimer (Si–Cl and Ge–H) on otherwise H-covered Si₀.₅Ge₀.₅(001)-2×1, strained to the lattice of Si (−2.0%)", "sort": "recombinative desorption", "process": "epitaxy on Si₀.₅Ge₀.₅ from the vapour, or its doping, pretreatment or contamination", "equation": "Cl* + H* → HCl(g)", "surface": "H-covered Si₀.₅Ge₀.₅(001)-2×1, strained to the lattice of Si (−2.0%): rows of dimers, eight to a cell. Each dangling bond bears H, except at the reacting site. The site is the two atoms of one dimer (Si and Ge), of which the first bears Cl and the second H. In the equation, * marks a group on the surface.", "series": [{"series": "recombinative desorption, as the crystal changes (reaction: Cl* + H* → HCl(g); face: (001)-2×1; cover of the other sites: H; strain: that of growth on Si; at the two atoms of one dimer (Si–Cl and Ge–H))", "what_changes": "the crystal", "here": "Si₀.₅Ge₀.₅"}, {"series": "recombinative desorption, as the site's atoms change (reaction: Cl* + H* → HCl(g); crystal: Si₀.₅Ge₀.₅; face: (001)-2×1; cover of the other sites: H; site: the two atoms of one dimer; strain: that of growth on Si)", "what_changes": "the site's atoms", "here": "at the two atoms of one dimer (Si–Cl and Ge–H)"}, {"series": "recombinative desorption, as the reaction changes (crystal: Si₀.₅Ge₀.₅; face: (001)-2×1; cover of the other sites: H; site: the two atoms of one dimer; site's atoms: Si and Ge; strain: that of growth on Si)", "what_changes": "the reaction", "here": "Cl* + H* → HCl(g), at the two atoms of one dimer (Si–Cl and Ge–H)"}, {"series": "recombinative desorption, as the cover of the other sites changes (reaction: Cl* + H* → HCl(g); crystal: Si₀.₅Ge₀.₅; face: (001)-2×1; strain: that of growth on Si; at the two atoms of one dimer (Si–Cl and Ge–H))", "what_changes": "the cover of the other sites", "here": "H"}, {"series": "recombinative desorption, as the site changes (reaction: Cl* + H* → HCl(g); crystal: Si₀.₅Ge₀.₅; face: (001)-2×1; cover of the other sites: H; site's atoms: Si and Ge; strain: that of growth on Si)", "what_changes": "the site", "here": "at the two atoms of one dimer (Si–Cl and Ge–H)"}], "method": {"slab": "The slab has 7 atomic layers, and was built, before its strain, at the weighted mean of the r²SCAN+rVV10 lattice constants of Si and Ge. Its atoms are in one fixed random arrangement, apart from the site's, and other arrangements would give other values. Its lowest two layers are held, as is the underside's ending of H. The top's reconstruction and cover were chosen, and weren't tested against others. For this record DFT relaxed all but the 64 held atoms of the slab's 160 (Ge₅₆Si₅₆H₄₇Cl), in a periodic cell of 15.37 by 15.37 Å at 90° (2.36 nm²) that is 25 Å high.", "dft": "Plane-wave PAW DFT in our DFT code, with a cutoff of 510 eV (around which the plane waves fade out), the single k-point (0.25, 0.25), Gaussian smearing of 0.02 eV and a dipole correction. Each gas is one molecule in a box, at the same cutoff. Structures were converged on r²SCAN+rVV10's own forces, to 0.03 eV/Å unless a doubt says otherwise, by our optimiser, in which a learned potential only chooses the next point. Each energy is then a single point with a search for lower electronic states, magnetic ones included. The values in HSE06-D3(BJ), rev-vdW-DF2 and RPBE are such single points on r²SCAN+rVV10's structures, and not those methods' own minima or saddles. RPBE has no dispersion term, so can put a state that dispersion binds, as it does a large adsorbed molecule, far too high.", "search": "Paths were searched with the potential PET-MAD (PET-MAD-S 1.6, learned from r²SCAN without spin), with D3(BJ) added. From 3 choices of reacting atoms it relaxed 189 poses with the bonds half made, tried to climb from 3 of them to saddles, and drove the bonds from 20 other starts, and found 21 paths, repeats included. One of the lowest paths was then tried in DFT. A lower path, or another reaction altogether, may exist.", "clusters": "A value “on a cluster” is the slab's in HSE06-D3(BJ), plus the named method's less HSE06-D3(BJ)'s on H13ClGe5Si4, which is cut from each structure around the reacting atoms, with H on its 12 cut bonds. A gas is its own cluster. Those runs are our DFT code's, all-electron and scalar-relativistic, with the functionals in x2c-TZVPPall with added diffuse functions, and with no counterpoise correction. Whatever the cluster leaves out, such as most of a molecule's binding by dispersion, stays the hybrid's. As a test of the cut, the change from r²SCAN+rVV10 to HSE06-D3(BJ) in the reaction energy differs by 0.00 eV between cluster and slab, or 0% of that value.", "zero_point_terms": "They are harmonic, from the vibrations of 8 atoms at and around the reacting bonds, with all the others held. Each is for r²SCAN+rVV10's own states, and needn't suit a method whose value is between others."}, "known_errors": ["This sort of step missed our check against measurements. Against 6 measured barriers to the desorption of H₂ from Si, Ge and diamond, and of HCl and HBr from Ge, with zero-point terms added and the lowest of our mechanisms for each, r²SCAN+rVV10 was off by 0.33 eV on average (15% of their mean size), and too high in 4. On the same structures the error was 0.34 eV (15%) in HSE06-D3(BJ), 0.43 eV (19%) in rev-vdW-DF2, 0.49 eV (21%) in RPBE. Of 8 differences over 0.3 eV between those cases, r²SCAN+rVV10 had the right sign in 8, and was off by 0.63 eV (39%) on average. Most of the references rest on desorption peaks with an assumed prefactor, and are uncertain by about 15%. The largest misses, on diamond, are each for one mechanism. ", "In 94 random steps of this kind, a second search with two to four times the tries found a path more than 0.1 eV lower, or one with no barrier, in 6, where barriers averaged 1.0 eV. Six slower ones hadn't ended, and neither search can find a mechanism that wasn't among its routes.", "On our structures, mostly of non-metals, VASP's single points repeated 133 of r²SCAN+rVV10's barriers to 0.008 eV on average (1% of their mean size), and 159 reaction energies to 0.012 eV (1%). A finer k-mesh moved such values by under 0.01 eV on average (under 1%), and by 0.17 eV at most.", "Energies are electronic ones, extrapolated to no smearing, with no zero-point, thermal or entropy terms and no spin–orbit coupling. They hold for this slab and coverage, and the slab's size wasn't varied for this case."], "reacting_bonds": {"site_and_mechanism": "the two groups join and leave", "bonds_to_form": ["Cl160–H159"], "bonds_to_break": ["Ge12–H159"], "pairs_that_the_search_drew_together": ["Si11–H159"], "bonds_free_to_break_or_stay": ["Si11–Cl160"]}, "outcome": "No saddle was found. The atoms were dragged into the product's bonding, and fell out of it when they were let go. So as far as it was followed, the step needs only the rise to the products apart. The rest of the way to the gas wasn't calculated.", "values": [{"quantity": "rise with no saddle", "definition": "The energy of the products apart less that of the surface before the step. r²SCAN+rVV10 found no saddle on the way. The other methods didn't test for one.", "eV": {"r²SCAN+rVV10": 2.63, "HSE06-D3(BJ)": 2.59, "rev-vdW-DF2": 2.24, "RPBE": 1.92, "ωB97M-V on a cluster": 2.68}, "agreement": "The slab's 3 methods with dispersion span 0.39 eV, or 15% of r²SCAN+rVV10's value.", "zero_point_term_to_add_eV": {"r²SCAN+rVV10": -0.07}}, {"quantity": "reaction energy", "definition": "The energy of the products apart less that of the surface before the step. It's negative where the step releases energy. The surface after is the lowest of 3 relaxed forms.", "eV": {"r²SCAN+rVV10": 2.63, "HSE06-D3(BJ)": 2.59, "rev-vdW-DF2": 2.24, "RPBE": 1.92, "ωB97M-V on a cluster": 2.68}, "agreement": "The slab's 3 methods with dispersion agree on the sign, and span 0.39 eV, or 15% of r²SCAN+rVV10's value. RPBE, without dispersion, has the same sign as r²SCAN+rVV10.", "zero_point_term_to_add_eV": {"r²SCAN+rVV10": -0.07}}], "notes": ["HSE06-D3(BJ)'s values, and those on a cluster that build on them, are less sure, since the program warned of the surface after the step (dispersion reference change)."], "states": {"about": "All of these are r²SCAN+rVV10's, unless a key names another method. An atom's number is its place in the cell, and a bonded neighbour is any atom within about 1.3 times the sum of the covalent radii, which at a saddle can be a mere contact. Energies count from the surface before the step, with any arriving gas far away. Stiff vibrations are the harmonic ones above 1300 cm⁻¹, of the atoms around the reacting bonds alone. Bader's charges are left out where their basins were doubtful, and on a slab with covalent bonds between like atoms, where their signs can mislead. Löwdin's are on another scale, and are too positive by the electrons that their orbitals miss, as their mean shows. A slab's gap and edges are those of the whole thin slab at its k-points, surface states and underside included, so they aren't the material's own. Those points omit Γ, so they can overstate even the slab's gap, and serve only to compare states. Where a molecule has no bound empty level, its LUMO is a state of its box. The dipole is the whole cell's, and is positive where its positive end is on top.", "in_order": [{"state": "the surface before the step", "is": "a minimum", "energy_eV": 0.0, "lengths_Å": {"Cl160–H159": 3.82, "Ge12–H159": 1.53, "Si11–H159": 3.34, "Si11–Cl160": 2.08}, "stiff_vibrations_per_cm": [2068], "bonded_neighbours_Å": {"Si11": "Cl160 2.08, Si27 2.34, Ge23 2.38, Ge12 2.44", "Ge12": "H159 1.53, Ge24 2.41, Ge28 2.42, Si11 2.44", "H159": "Ge12 1.53", "Cl160": "Si11 2.08"}, "loewdin_charges_e": {"Si11": 0.41, "Ge12": 0.07, "H159": -0.01, "Cl160": -0.24, "mean of all atoms": 0.03}, "gap_eV": {"r²SCAN+rVV10": 1.87, "HSE06-D3(BJ)": 2.29}, "band_edges_from_the_vacuum_eV": {"r²SCAN+rVV10": {"highest_filled": -5.15, "lowest_empty": -3.28}, "HSE06-D3(BJ)": {"highest_filled": -5.36, "lowest_empty": -3.07}}, "dipole_e_Å": 0.12}, {"state": "the path's start", "is": "a minimum", "energy_eV": 0.0, "lengths_Å": {"Cl160–H159": 3.82, "Ge12–H159": 1.53, "Si11–H159": 3.34, "Si11–Cl160": 2.08}}, {"state": "the path's end", "is": "no minimum, but the point to which the atoms were dragged", "energy_eV": 2.47, "lengths_Å": {"Cl160–H159": 1.28, "Ge12–H159": 3.28, "Si11–H159": 3.85, "Si11–Cl160": 4.13}}, {"state": "the surface after the step", "is": "a minimum", "bonded_neighbours_Å": {"Si11": "Si27 2.33, Ge23 2.35, Ge12 2.41", "Ge12": "Si11 2.41, Ge24 2.50, Ge28 2.50"}, "loewdin_charges_e": {"Si11": 0.28, "Ge12": -0.13, "mean of all atoms": 0.03}, "gap_eV": {"r²SCAN+rVV10": 1.12, "HSE06-D3(BJ)": 1.53}, "band_edges_from_the_vacuum_eV": {"r²SCAN+rVV10": {"highest_filled": -5.07, "lowest_empty": -3.95}, "HSE06-D3(BJ)": {"highest_filled": -5.27, "lowest_empty": -3.73}}, "dipole_e_Å": 0.18}, {"state": "the leaving gas", "is": "a molecule of HCl", "lengths_Å": {"Cl160–H159": 1.28}, "stiff_vibrations_per_cm": [2971], "bonded_neighbours_Å": {"H159": "Cl160 1.28", "Cl160": "H159 1.28"}, "loewdin_charges_e": {"H159": 0.28, "Cl160": -0.19, "mean of all atoms": 0.05}, "homo_lumo_gap_eV": {"r²SCAN+rVV10": 7.77, "HSE06-D3(BJ)": 8.29}}]}, "structures": {"about": "Positions in Å of the reacting groups and the atoms that hold them, with the vacuum along +z. The slab is periodic in its plane, so two bonded atoms may be printed a cell apart. The minima and saddles are r²SCAN+rVV10's.", "the path's start": "Si11 8.41 7.76 15.29; Ge12 10.85 7.72 15.35; Ge23 7.80 5.78 14.13; Ge24 11.48 5.75 14.11; Si27 7.84 9.64 14.02; Ge28 11.47 9.62 13.99; H159 11.40 7.81 16.79; Cl160 7.60 7.85 17.20", "the surface after the step": "Si11 8.81 7.73 14.91; Ge12 11.08 7.74 15.74; Ge23 7.78 5.76 14.16; Ge24 11.47 5.84 14.17; Si27 7.85 9.65 14.02; Ge28 11.46 9.53 14.03"}, "run_times": ["relaxations with the learned potential PET-MAD and D3(BJ) (160 atoms): 36 s on 8 vCPUs (Intel Xeon).", "search for the step's paths with the learned potential PET-MAD and D3(BJ) (160 atoms): 3,406 s on 16 vCPUs (AMD EPYC).", "r²SCAN+rVV10 relaxation in our DFT code, with the learned potential PET-MAD choosing the steps, 4 runs (158 to 160 atoms): 102 to 202 s each on 16 vCPUs (AMD EPYC, Intel Xeon).", "r²SCAN+rVV10 single point in our DFT code, with a search for lower electronic states, 7 runs (158 to 160 atoms): 181 to 723 s each on 16 vCPUs (AMD EPYC, Intel Xeon).", "r²SCAN+rVV10 search for saddles and their ends in our DFT code, with the learned potential PET-MAD choosing the steps (160 atoms): 6,936 s on 16 vCPUs (AMD EPYC).", "r²SCAN+rVV10 relaxation of a molecule in our DFT code, with the learned potential PET-MAD choosing the steps (2 atoms): 27 s on 8 vCPUs (AMD EPYC).", "r²SCAN+rVV10 single point of a molecule in our DFT code, with a search for lower electronic states (2 atoms): 24 s on 8 vCPUs (AMD EPYC).", "rev-vdW-DF2 single point of a molecule in our DFT code, with a search for lower electronic states (2 atoms): 18 s on 8 vCPUs (Intel Xeon).", "RPBE single point of a molecule in our DFT code, with a search for lower electronic states (2 atoms): 10 s on 8 vCPUs (AMD EPYC).", "HSE06-D3(BJ) single point of a molecule in our DFT code, with a search for lower electronic states (2 atoms): 18 s on 8 vCPUs (AMD EPYC).", "rev-vdW-DF2 single point in our DFT code, with a search for lower electronic states, 2 runs (158 to 160 atoms): 138 to 151 s each on 16 vCPUs (AMD EPYC).", "RPBE single point in our DFT code, with a search for lower electronic states, 2 runs (158 to 160 atoms): 114 to 130 s each on 16 vCPUs (AMD EPYC, Intel Xeon).", "HSE06-D3(BJ) single point in our DFT code, with a search for lower electronic states, 2 runs (158 to 160 atoms): 27 to 30 s each on one H200.", "r²SCAN+rVV10 force constants by finite differences in our DFT code, 2 runs (158 to 160 atoms): 700 to 1,264 s each on 16 vCPUs (AMD EPYC).", "r²SCAN+rVV10 force constants by finite differences in our DFT code (2 atoms): 38 s on 8 vCPUs (Intel Xeon).", "single points of a molecule or a capped cluster in HSE06-D3(BJ), ωB97M-V, r²SCAN+rVV10, in a triple-zeta basis, in our DFT code, 3 runs (2 to 23 atoms): 7 to 84 s each on 8 vCPUs (Intel Xeon)."]}